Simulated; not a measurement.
{"formula": "Gd5Si3C", "space_group": "P6_3/mcm", "property": "Mössbauer parameters", "of": {"nucleus": "155Gd"}, "method": {"name": "r²SCAN", "program": "dft", "known_error": "In our tests its isomer shifts missed 17 measured ones by 0.02 mm/s on average, of a range of 0.7."}, "notes": ["The parameters are for atoms at rest. Velocities are for the γ ray of 86.5 keV. The coupling is eQVzz, for the ground level's tabulated quadrupole moment Q of +1270 mb (Stone, IAEA, INDC(NDS)-0833, 2021). A site's number counts its element's sites in the structure's order.", "The isomer shift is against a source in SmPd₃, from the density at the nucleus by a straight line that is fitted to the measured shifts of 17 sites. Thirteen of those sites are in closely related silicides, and none is in an oxide. In our tests on three metals, Vzz was 0.4 to 1.6 times the measured one.", "Spin–orbit coupling is left out, which can move the gradients at and beside Gd. In our tests it moved some heavy elements' by next to nothing, and Bi's in Bi₂Se₃ by over half.", "The gradients are those of the magnetic state, whose order, uneven filling of the orbitals or slight distortion can give a site a gradient or an asymmetry that the structure's symmetry forbids.", "A range runs over a site's atoms, which the magnetic state makes differ.", "The remaining notes are on the crystal's structure and ground state.", "r²SCAN can choose the wrong magnetic order in a metal."], "caution": "The crystal's structure or ground state is in some doubt; see the notes after the results.", "values": {"sites": {"Gd1": {"isomer_shift_mm_per_s": 0.35, "quadrupole_coupling_mm_per_s": 0.49, "Vzz_1e21_V_per_m2": 1.12, "asymmetry": 0.5, "Vzz_axis": "at 39° to its shortest bond (to Si)"}, "Gd2": {"isomer_shift_mm_per_s": 0.37, "quadrupole_coupling_mm_per_s": {"from": -6.81, "to": -5.92}, "Vzz_1e21_V_per_m2": {"from": -15.5, "to": -13.5}, "asymmetry": {"from": 0.06, "to": 0.3}, "Vzz_axis": "at right angles to c"}}, "mean_isomer_shift_mm_per_s": 0.36}, "structure": {"cell": {"a": 8.574, "c": 6.478}, "sites": [["Gd", "4d", "1/3", "2/3", 0], ["Gd", "6g", 0.2222, 0, 0.25], ["Si", "6g", 0.5887, 0, 0.25], ["C", "2b", 0, 0, 0]], "relaxed_in": "r²SCAN", "starting_structure": "a calculated one from the Open Quantum Materials Database"}, "ground_state": {"method": "r²SCAN", "program": "dft", "energy_above_hull_meV_per_atom": 80, "magnetic_order": "antiferromagnetic", "kind_of_order_is_decided_in_this_method": false}, "notes_on_the_results": {"notes": ["No hyperfine field is given, since in our tests at Eu and Gd its contact part was 3 to 8 times the whole measured field.", "The remaining notes are on the crystal's structure and ground state.", "The magnetic order is undecided, since the lowest states are too close to rank with confidence.", "In its magnetic order, a distortion strains the crystal by up to 0.3% and shifts atoms by up to 0.04 Å, which is averaged out in the structure that is given."]}, "run_times": {"this_property": ["r²SCAN single point with electric field gradients, 2 runs (36 atoms, spin-polarised): 97 s (105 k-points) and 2.9 min (126 k-points) on 16 vCPUs (AMD EPYC)."]}}